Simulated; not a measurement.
{"formula": "TiPt5Zn2", "space_group": "I4/mmm", "property": "relaxed structure and formation energy", "method": {"name": "r²SCAN", "program": "our DFT code", "known_error": "On alloys and other crystals with few anions or none in our tests, it missed measured formation enthalpies by 0.05 eV per atom and volumes by 1.5% on average. Its competing phases and elements may have used any of our builds. Put on one zero, their energies agreed within 0.13 meV per atom in nine of ten, but about one magnetic run in fifty ended in another state."}, "notes": ["A learned potential took the relaxation's first steps, and DFT finished it. No distortion of lower symmetry was looked for, except any that an order of spins or orbitals brings, so the crystal may be unstable against one.", "The values with spin–orbit coupling rest on a further run, with no atom moved. All the others leave it out. In our tests on six compounds, our DFT code and VASP differed by 0.01 eV per atom on average in the coupling's effect on the formation energy.", "The hull is built from a list of measured and predicted phases of these elements, in the same method. Most of those were relaxed by a learned potential and then loosely by DFT, which in a few left the potential's cell as it was.", "In our tests the cohesive energies of 22 transition metals missed by 0.4 eV per atom on average, and a compound carries its elements' errors in proportion.", "The states at the Fermi level are averaged over about 0.1 eV.", "A label such as Pt1 counts that element's sites, in the structure's order.", "The formation energy is relative to ω-Ti (lower in r²SCAN than its usual form), fcc Pt and hcp Zn.", "Our list of phases has no other structure of this formula, so none was compared."], "structure": {"cell": {"a": 3.963, "c": 14.925}, "sites": [["Ti", "2a", 0, 0, 0], ["Pt", "2b", 0, 0, 0.5], ["Pt", "8g", 0, 0.5, 0.1298], ["Zn", "4e", 0, 0, 0.2527]], "relaxed_in": "r²SCAN", "before_relaxation": {"source": "a calculated one from the Alexandria database", "space_group": "I4/mmm", "cell": {"a": 4, "c": 15.034}, "sites": [["Ti", "2a", 0, 0, 0], ["Pt", "2b", 0, 0, 0.5], ["Pt", "8g", 0, 0.5, 0.129], ["Zn", "4e", 0, 0, 0.2523]]}}, "values": {"formation_energy_eV_per_atom": -0.746, "energy_above_hull_meV_per_atom": 30, "cohesive_energy_eV_per_atom": 5.25, "band_gap_eV": 0.0, "states_at_fermi_level_per_eV_per_atom": 0.5, "unenhanced_sommerfeld_coefficient_mJ_per_K2_per_mol_of_atoms": 1.19, "density_g_per_cm3": 16.35, "volume_Å3_per_atom": 14.65, "magnetic_order": "none", "formation_energy_with_spin_orbit_eV_per_atom": -0.721, "band_gap_with_spin_orbit_eV": 0.0, "states_at_fermi_level_with_spin_orbit_per_eV_per_atom": 0.52, "dimensions_of_bonding": 3, "is_polar": false, "nearest_neighbours_Å": {"Pt–Zn": 2.65, "Pt–Pt": 2.77, "Ti–Pt": 2.77}, "neighbours": {"Ti": "12 Pt (8 at 2.77 and 4 at 2.80 Å) [cuboctahedron]", "Pt1": "8 Pt at 2.77 Å and 4 Ti at 2.80 Å [cuboctahedron]", "Pt2": "4 Zn (2 at 2.65 and 2 at 2.70 Å), 2 Ti at 2.77 Å and 6 Pt (2 at 2.77 and 4 at 2.80 Å) [cuboctahedron]", "Zn": "8 Pt (4 at 2.65 and 4 at 2.70 Å) and 4 Zn at 2.80 Å [cuboctahedron]"}, "shortest_distances_of_other_pairs_Å": {"Ti–Zn": 3.77, "Ti–Ti": 3.96}, "lowest_mixture_of_other_formulas": [{"formula": "PtZn", "space_group": "P4/mmm", "share_of_atoms": 0.5, "formation_energy_eV_per_atom": -0.632, "structure_is_from": "the Materials Project"}, {"formula": "TiPt3", "space_group": "P-3m1", "share_of_atoms": 0.5, "formation_energy_eV_per_atom": -0.921, "structure_is_from": "the Materials Project"}], "energy_above_that_mixture_meV_per_atom": 30}, "notes_on_the_results": {"notes": ["No lower state came from starting with parallel or opposed spins."]}, "run_times": {"relaxation_and_ground_state": ["The learned potential PET-MAD, first guess at the structure, which DFT may not use (8 atoms): 14 s on 4 vCPUs (AMD EPYC).", "Our DFT code, r²SCAN single point, 9 runs: from 6 s (8 atoms, 400 k-points, light settings) to 28 s (16 atoms, 196 k-points, spin-polarised, light settings) on 4 vCPUs (AMD EPYC), summing to 1.8 min.", "Our DFT code, r²SCAN single point, 2 runs (16 atoms, spin-polarised, light settings): 29 s (200 k-points) and 29 s (288 k-points) on 16 vCPUs.", "Our DFT code, r²SCAN relaxation (8 atoms, 400 k-points, 5 steps): 16 s on 4 vCPUs (AMD EPYC).", "Our DFT code, r²SCAN single point with band energies (8 atoms, 400 k-points, bands at 172 k-points): 16 s on 4 vCPUs (AMD EPYC).", "Our DFT code, r²SCAN single point with density of states (8 atoms, 144 k-points, 1,152-point k-mesh for the density of states): 13 s on 4 vCPUs (AMD EPYC).", "Our DFT code, r²SCAN+SOC single point with density of states (8 atoms, 144 k-points, 1,152-point k-mesh for the density of states): 15 s on 16 vCPUs (AMD EPYC).", "Together these used 31 vCPU-minutes."]}}